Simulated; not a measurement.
{"property": "binding of a point defect to a dislocation", "host": "Si", "host_structure": "diamond-cubic", "dislocation": "Frank partial of vacancy type", "burgers_vector": "1/3⟨111⟩, 3.14 Å long", "line": "⟨110⟩", "fault_plane": "{111}", "form": "5/7 ring, with every atom fourfold (rings as seen along the line), which in r²SCAN lies 0.07 eV/Å above the lowest form found", "defect": "Ta in place of Si", "series": ["Substitutes for Si, and its vacancy, at the Frank partial of vacancy type in Si, by defect", "Ta in place of Si at the dislocations of Si, by dislocation", "Substitutional Ta at the Frank partial of vacancy type in diamond-cubic elements, by host"], "definition": "The defect's energy in the perfect crystal less that at its best place found at the core, each over the same cell without it, so that a positive value means attraction. The defect is defined by the atoms added and removed, and may take any shape. The main value has the Fermi level at the middle of each method's own gap, and on each side the charge that HSE06 makes stable there, among those found. The cores' own bands keep their filling.", "cell": "A periodic cell of 616 atoms, 15.4 Å long along the line, has two straight dislocations of opposite sign, joined by a ribbon of intrinsic stacking fault. Each lies 16 Å from the nearest other, and the cell was strained to cancel its mean stress, except along the line. One dislocation takes the defect.", "method": "Plane-wave PAW DFT in our DFT code, at 0 K, with no vibrations or spin–orbit coupling. Every run has a cutoff of 330 eV (the middle of its fade, and below the program's default for many elements) and Gaussian smearing of 0.01 eV. r²SCAN relaxed the structures, at its own lattice. The values in HSE06 and a dielectric-dependent r²SCAN hybrid (8.5% exact exchange, which is 1/ε∞ in r²SCAN) are single points on those. Each supercell's energy follows our DFT code's search for lower electronic states, magnetic ones included. The reference is a perfect supercell of 576 atoms with the same length along the line. Forces are under 0.02 eV/Å, at the k-point (¼, ¼, ¼). Charged cells have Kumagai and Oba's correction, with r²SCAN's static permittivity (a mean of 11.7), and the two cells are aligned by the potential at the atoms farthest from the cores. A charge counts only where our own test finds its carriers bound to the defect, and not spread through the cell or along a core. A carrier that only a hybrid's own relaxation would trap is missed.", "search": "At the core the learned potential PET-MAD made 65 relaxations, from unlike sites and from random leaps. At each charge of the main search another learned potential relaxed 45 starts. DFT relaxed 14 structures: the lowest of those and some sites picked for their strain or bonding, and at other charges its own lowest. The perfect crystal was searched likewise, with 9 in DFT.", "known_errors": "This kind of calculation missed its small check against measurements. In Si, r²SCAN binds neutral O 44% and neutral B 90% more strongly than measured, and neutral Au 53% more weakly, though measurements average over sites. A weaker check of sites, mostly against images of nitride alloys, passed with 9 of 10: in eight cases in GaN, AlN and diamond (four from one experiment) r²SCAN puts the solute on the observed side of the core, as its size alone would, and in GaN it picks the dislocation that gathers more Al, but not the one that gathers more Mg. Binding energies in other hosts, and the charge levels, are unchecked. In 15 repeats, a cell with 1.8 times the atoms changed r²SCAN's binding by 0.025 eV (3%) on average, and by up to 0.08 eV (20%) for a charged dopant in GaAs. In 5, a longer line changed it by 0.016 eV (1%) on average. In 29 random cases, two searches from different seeds, one twice as wide and neither with exchanges of atoms, gave main values within 0.05 eV in 25. For a vacancy and an interstitial in SiC they differed by 0.6 and 0.7 eV (19 and 66%). In 6 cases the energy at some charge differed by over 0.1 eV, so the other charges and the levels are less sure. On 67 bindings in 14 semiconductors, r²SCAN in VASP differed by 0.024 eV (2%) on average, and at most by 0.18 eV (43%), for Cu in InP. That leaves out five in which VASP ended in another spin state, and those in which it gave no value. In 58 tests of r²SCAN, PBEsol and RPBE on small cells, these settings gave forces within 0.5% of those at 600 eV with the default cores.", "charge": {"at_the_core": 0, "in_the_perfect_crystal": 0}, "binding_energy_eV": {"r²SCAN": 2.15, "HSE06": 2.14, "dielectric-dependent r²SCAN hybrid": 2.13}, "agreement": "All find attraction. They span 0.02 eV, or 1% of their mean size.", "by_charge": {"+1": {"r²SCAN at the core": "6 Si at 2.43–2.73 Å, 0.0 μB", "r²SCAN in the perfect crystal": "4 Si at 2.45–2.74 Å, 0.0 μB", "binding_eV": {"r²SCAN": 2.24, "HSE06": 2.21}}, "0": {"r²SCAN at the core": "6 Si at 2.46–2.79 Å, 1.0 μB", "r²SCAN in the perfect crystal": "4 Si at 2.50 Å, 1.0 μB", "binding_eV": {"r²SCAN": 2.15, "HSE06": 2.14}}, "−1": {"r²SCAN at the core": "6 Si at 2.48–2.71 Å, 0.0 μB", "r²SCAN in the perfect crystal": "4 Si at 2.49 Å, 2.0 μB", "binding_eV": {"r²SCAN": 2.08, "HSE06": 2.13}}}, "charge_levels": {"about": "Transitions between the charges that count, in eV above the perfect crystal's valence edge, so with no shallow, hydrogen-like ones. HSE06 has only the charges that r²SCAN makes stable in or near its gap, at the core or in the crystal. The core's are given only within the window in which the clean core stays neutral, as judged by the clean array's bands and by opening a bond to trap two carriers.", "r²SCAN": {"crystal's_gap": 0.77, "in_the_perfect_crystal": {"+1/0": 0.15, "0/−1": 0.51}, "window": [0.15, 0.54], "at_the_core": {"+1/0": 0.24}, "binding_eV_with_the_Fermi_level_at_the_window's_ends": [2.24, 2.12]}, "HSE06": {"crystal's_gap": 1.15, "in_the_perfect_crystal": {"+1/0": 0.36, "0/−1": 0.81}, "window": [0.17, 0.92], "at_the_core": {"+1/0": 0.43, "0/−1": 0.83}, "binding_eV_with_the_Fermi_level_at_the_window's_ends": [2.21, 2.13]}}, "by_place": {"about": "r²SCAN's binding at each unlike place that it relaxed, with the charge 0 there and in the perfect crystal.", "columns": ["x from the core's middle (Å)", "y", "the clean site's volume (% over the crystal's)", "nearest atoms", "binding (eV)"], "rows": [[1.2, -0.8, 5.8, "6 Si at 2.46–2.79 Å", 2.15], [2.4, 0.2, 4.9, "5 Si at 2.43–2.64 Å", 2.13], [0.2, 1.3, -5.0, "8 Si at 2.45–3.03 Å", 2.04], [1.2, 1.1, -5.0, "9 Si at 2.44–2.93 Å", 1.96], [0.3, -0.2, -3.4, "6 Si at 2.50–2.67 Å", 1.9], [-2.5, 1.6, -10.0, "6 Si at 2.52–2.60 Å", 0.99], [2.5, 2.6, 9.8, "4 Si at 2.50–2.65 Å", 0.98], [-7.3, 10.8, 0.2, "4 Si at 2.49–2.52 Å", 0.05, "between the dislocations"]]}, "structures_in_r²SCAN": {"about": "Of the main states. Atoms are given in Å from the guest, with z along the line, and at the core y normal to {111}. The crystal's nearest neighbours are 2.36 Å apart. A Löwdin charge depends on its basis, and suits only a comparison of the two places.", "clean_core": {"period_ang": 3.85, "in_7.70_ang_of_line": {"rings_of_3_4_5_or_7_atoms": {"5": 4, "7": 6}, "atoms_without_their_four_usual_neighbours": {}}, "shortest_and_longest_bonds_ang": {"Si–Si": [2.26, 2.56]}, "least_and_greatest_bond_angle_deg": [85, 134]}, "at_the_core": {"ang_from_the_core's_middle": 1.5, "side": "away from the extra half-plane (stretched)", "clean_site's_Voronoi_volume_percent_over_the_crystal's": 5.8, "clean_site's_neighbours": {"Si": 4}, "electron's_potential_energy_at_the_clean_site_over_the_far_atoms'_eV": -0.27, "nearest_atoms": "6 Si at 2.46–2.79 Å", "ang_off_its_site": 0.71, "host_atoms_that_moved_over_0.3_bonds": 0, "Lowdin_charge_e": 0.47, "moment_added_to_the_cell_muB": 1.0, "guest's_Hirshfeld_moment_muB": 0.59, "atoms": ["Ta 0.00 0.00 0.00", "Si -1.51 0.86 -1.74", "Si 1.69 1.07 1.59", "Si 1.30 0.98 -2.06", "Si 0.29 -2.63 -0.03", "Si -1.39 0.58 2.30", "Si -1.99 1.94 0.32", "Si 0.64 -0.13 3.40", "Si -3.04 -1.01 -1.73", "Si -3.09 -1.06 2.10", "Si 1.50 -3.28 -2.00", "Si 1.56 -3.37 1.81", "Si 3.63 0.17 -2.09", "Si 3.84 0.16 1.73"]}, "in_the_perfect_crystal": {"nearest_atoms": "4 Si at 2.50 Å", "ang_off_its_site": 0.0, "host_atoms_that_moved_over_0.3_bonds": 0, "Lowdin_charge_e": 0.65, "moment_added_to_the_cell_muB": 1.0, "guest's_Hirshfeld_moment_muB": 0.65, "relaxation_volume_from_the_cell's_pressure_ang3": 9.9, "atoms": ["Ta 0.00 0.00 0.00", "Si 1.19 -0.85 -2.03", "Si 1.20 -0.84 2.03", "Si -0.01 2.50 0.01", "Si -2.36 -0.82 0.00", "Si -0.01 0.00 -3.87", "Si -0.01 0.01 3.87", "Si 2.25 3.15 0.00", "Si -2.22 -3.17 0.00", "Si -1.13 3.18 -1.95", "Si -3.38 0.01 1.95", "Si 3.38 -0.01 -1.94", "Si 1.13 -3.19 1.94", "Si -3.38 0.01 -1.95", "Si -1.13 3.19 1.95", "Si 3.39 -0.01 1.95", "Si 1.14 -3.19 -1.95"]}}, "run_times": ["r²SCAN relaxation of the host alone in the dipole's cell, with a search for lower electronic states, in our DFT code (616 atoms): 462 s on 32 vCPUs (AMD EPYC).", "a search of a defect's sites and shapes, with the learned potential PET-MAD, 2 runs (576 to 616 atoms): 411 to 465 s each on 16 vCPUs (AMD EPYC).", "r²SCAN relaxation of the defect in the dipole's cell, with a search for lower electronic states, in our DFT code, 14 runs (616 atoms): 52 to 85 s each on one H100.", "relaxations with a learned potential, and not DFT, 6 runs (576 to 616 atoms): 6 to 13 s each on one shared H100.", "HSE06 single point of the defect in the dipole's cell, with a search for lower electronic states, in our DFT code, 3 runs (616 atoms): 83 to 103 s each on one H100.", "HSE06 single point of the host alone in the dipole's cell, with a search for lower electronic states, in our DFT code (616 atoms): 51 s on one H200.", "r²SCAN relaxation of carriers that the clean core traps, in the dipole's cell, with a search for lower electronic states, in our DFT code, 2 runs (616 atoms): 401 to 707 s each on 32 vCPUs (AMD EPYC).", "dielectric-dependent r²SCAN hybrid single point of the defect in the dipole's cell, with a search for lower electronic states, in our DFT code (616 atoms): 151 s on one H100.", "dielectric-dependent r²SCAN hybrid single point of the host alone in the dipole's cell, with a search for lower electronic states, in our DFT code (616 atoms): 67 s on one H200.", "r²SCAN relaxation of the host alone in the perfect supercell, with a search for lower electronic states, in our DFT code (576 atoms): 321 s on 32 vCPUs (AMD EPYC).", "r²SCAN relaxation of the defect in the perfect supercell, with a search for lower electronic states, in our DFT code, 9 runs (576 atoms): 44 to 143 s each on one H100.", "HSE06 single point of the defect in the perfect supercell, with a search for lower electronic states, in our DFT code, 3 runs (576 atoms): 58 to 212 s each on one H100.", "HSE06 single point of the host alone in the perfect supercell, with a search for lower electronic states, in our DFT code (576 atoms): 47 s on one H100.", "dielectric-dependent r²SCAN hybrid single point of the defect in the perfect supercell, with a search for lower electronic states, in our DFT code (576 atoms): 251 s on one H100.", "dielectric-dependent r²SCAN hybrid single point of the host alone in the perfect supercell, with a search for lower electronic states, in our DFT code (576 atoms): 56 s on one H200."]}